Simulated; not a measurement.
{"formula": "BaCrTeO6", "space_group": "C2", "property": "magnetic ground state among collinear orders", "method": {"name": "r²SCAN", "program": "dft", "known_error": "On insulators without a U in our tests, it told rightly whether a magnet has a net moment or is an antiferromagnet in 124 of 135, missed measured ordered moments by 0.4 μB on average, and gave an order to 9 of 22 that really have none. Its competing phases and elements may have used one too. Put on one zero, their energies agreed within 0.13 meV per atom in nine of ten, but about one magnetic run in fifty ended in another state."}, "notes": ["The moments are spins alone, and a site's is that within a sphere whose radius is about 0.4 of its atom's shortest bond.", "A label such as O3 counts that element's sites, in the structure's order.", "The values with spin–orbit coupling rest on a further run, with no atom moved and the spins started along c. All the others leave it out."], "caution": "Some of these results are doubtful; see the notes after them.", "values": {"magnetic_order": "antiferromagnetic", "kind_of_order_is_decided_in_this_method": true, "net_moment_μB_per_formula_unit": 0.0, "site_moments_μB": {"Cr": [1.64, -1.64], "O3": [0.05, -0.05]}, "with_spin_orbit": {"sizes_of_spin_moments_μB": {"Cr": 1.64}}, "without_it_on_the_same_k_points": {"sizes_of_spin_moments_μB": {"Cr": 1.64}}, "list_of_orders": [{"order": "the ground state's order (spins opposed in half of the Cr–Cr pairs at 5.12 Å and all at 5.78 Å)", "energy_meV_per_magnetic_atom": -3.7}, {"order": "spins opposed in half of the Cr–Cr pairs at 5.12 Å and none at 5.78 Å", "energy_meV_per_magnetic_atom": -3.6}, {"order": "spins opposed in all of the Cr–Cr pairs at 5.12 Å and all at 5.78 Å", "energy_meV_per_magnetic_atom": -2.1}, {"order": "spins opposed in all of the Cr–Cr pairs at 5.12 Å and none at 5.78 Å", "energy_meV_per_magnetic_atom": -1.8}, {"order": "parallel spins", "energy_meV_per_magnetic_atom": 0}]}, "structure": {"cell": {"a": 5.215, "b": 8.814, "c": 5.781, "beta": 91.28}, "sites": [["Ba", "2a", 0, 0, 0], ["Cr", "2b", 0, 0.6728, 0.5], ["Te", "2b", 0, 0.3308, 0.5], ["O", "4c", 0.1094, 0.4986, 0.6883], ["O", "4c", 0.1949, 0.1919, 0.6893], ["O", "4c", 0.1955, 0.7982, 0.6893]], "relaxed_in": "r²SCAN", "starting_structure": "a calculated one from the Alexandria database"}, "ground_state": {"method": "r²SCAN", "program": "dft", "energy_above_hull_meV_per_atom": 30}, "notes_on_the_results": {"notes": ["By their coarse meshes of k-points, the list's energies can be several meV off.", "Spins are opposed in half of the Cr–Cr pairs at 5.12 Å and in all at 5.22 Å. The spins form alternating (1 1 −1) layers, 3.6 Å apart.", "This is the lowest state found from seven collinear starts. The list's distances and energies, per Cr, are from rougher runs with fewer k-points, on the structure relaxed from parallel spins. With the two compared states relaxed and with the full k-points, this state lies 3.7 meV per Cr below parallel spins. The list leaves out further states, from +0.3 up.", "Without a U, the gap in r²SCAN of a compound with moments on an open d shell can be several times too narrow."]}}